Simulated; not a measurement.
{"formula": "NbPdSi", "space_group": "Pnma", "property": "Bader charges", "method": {"name": "r²SCAN, with Bader's analysis of the density", "program": "our DFT code", "known_error": "In our tests on over 100 crystals, our DFT code's and VASP's mean charges of an element differed by 0.01 e in the median, and by about 0.3 e at most, in perchlorates, where our DFT code's match a calculation with all the electrons."}, "notes": ["A Bader charge is not an oxidation state: in a salt it's usually smaller, and in an alloy it also counts how the atoms share the space.", "Our own script averages the atoms' charges, and gives any maximum of the density on a bond between two like atoms of a non-metal or metalloid to those atoms.", "Electrons between the atoms, as in an electride, count as an atom's unless the density has a maximum there."], "values": {"mean_charges_e": {"Nb": 1.14, "Pd": -0.93, "Si": -0.21}, "mean_basin_volumes_Å3": {"Nb": 14.4, "Pd": 17.0, "Si": 13.8}}, "structure": {"cell": {"a": 6.462, "b": 3.754, "c": 7.449}, "sites": [["Nb", "4c", 0.0275, 0.25, 0.1637], ["Pd", "4c", 0.1479, 0.25, 0.5625], ["Si", "4c", 0.2692, 0.25, 0.8697]], "relaxed_in": "r²SCAN", "starting_structure": "a calculated one from the Materials Project"}, "ground_state": {"method": "r²SCAN", "program": "our DFT code", "energy_above_hull_meV_per_atom": 0, "magnetic_order": "none"}, "run_times": {"this_property": ["Our DFT code, r²SCAN single point with Bader charges (12 atoms, 500 k-points): 10 s on 16 vCPUs (AMD EPYC)."]}}